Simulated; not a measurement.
{"series": "the reactions of one O vacancy (at O215, a vacancy of O) in a stack of HfO₂/SiO₂ on Si(001), by the reagent", "what_changes": "the reagent", "about": "These values are gathered from the members' own records, and the series may have further members that aren't given here. A pair of members is compared in the methods that have both. The methods disagree on it if two put it in opposite orders, each by more than any stated margin, and it's otherwise too close to tell if one is within that margin. Signs are counted likewise. A percentage is null where the mean size is within the margin. Agreement between methods doesn't show that they're right.", "quantities": [{"quantity": "the barrier from the start, in eV", "methods_and_checks": [{"for": ["H that leaves"], "about": "Plane-wave PAW DFT, with waves that fade out about a cutoff of 510 eV and end at 561, the one k-point (¼, ¼, ¼) and 0.01 eV of Gaussian smearing. A learned potential proposed each route, and r²SCAN and HSE06 each relaxed its ends and its elastic band, unless a member's note says otherwise. The other hybrids are single points on HSE06's path, and the other functionals on r²SCAN's. Each member has its own lowest route, so the partner atoms can differ, as well as what the series changes. A route has a start and an end. Each is this route's own local minimum, with the reactants or the products side by side, and their lowest form can lie well under it. Against 10 measured activation energies of H₂'s reaction with dangling bonds and of the H's loss, with zero-point terms, HSE06 was 0.35 eV off on average (16% of their size). That missed our marks, but beat predicting no change between like cases. The others' mean misses were: HISS 0.36 eV (17%), r²SCAN 0.39 eV (18%). At the Si and Ge of a channel, its barriers counted from H₂ in the gas were on average 0.33 eV too low (21%), and its energies to free an H atom 0.48 eV too high (18%). Some of the measured barriers count from H₂ dissolved in the oxide, which could move that first error by 0.1 eV (6%) either way. Those are all in Si, SiGe, SiC or SiO₂, and no other material's, passivant's or step's energy was checked."}, {"for": ["H₂"], "about": "Plane-wave PAW DFT, with waves that fade out about a cutoff of 510 eV and end at 561, the one k-point (¼, ¼, ¼) and 0.01 eV of Gaussian smearing. A learned potential proposed each route, and r²SCAN and HSE06 each relaxed its ends and its elastic band, unless a member's note says otherwise. The other hybrids are single points on HSE06's path, and the other functionals on r²SCAN's. Each member has its own lowest route, so the partner atoms can differ, as well as what the series changes. A route has a start and an end. Each is this route's own local minimum, with the reactants or the products side by side, and their lowest form can lie well under it. A site alone was relaxed once from the clean stack's structure, with no search for lower forms. Against 10 measured activation energies of H₂'s reaction with dangling bonds and of the H's loss, with zero-point terms, HSE06 was 0.35 eV off on average (16% of their size). That missed our marks, but beat predicting no change between like cases. The others' mean misses were: HISS 0.36 eV (17%), r²SCAN 0.39 eV (18%). At the Si and Ge of a channel, its barriers counted from H₂ in the gas were on average 0.33 eV too low (21%), and its energies to free an H atom 0.48 eV too high (18%). Some of the measured barriers count from H₂ dissolved in the oxide, which could move that first error by 0.1 eV (6%) either way. Those are all in Si, SiGe, SiC or SiO₂, and no other material's, passivant's or step's energy was checked."}], "members": [{"member": "H that leaves", "note": "The step is H in the O vacancy → the vacancy + H on a nearby anion, in a cell of charge +1. In r²SCAN the program warned that an end may lie above its minimum, which would make the barrier from it too low. The two paths differ in whether Hf174–O263 and Hf239–O286 change, so some of the functionals' spread may come from that.", "HSE06": 2.86, "HISS": 3.08, "r²SCAN": 2.94}, {"member": "H₂", "note": "The step is the O vacancy + H₂ → 2 H on its cations. In HSE06 O273 has left its own site at the start, and lies 0.8 Å from the vacancy's. So the vacancy has moved, and the energies that use the start include that move. The two paths differ in whether Hf174–O263 changes, so some of the functionals' spread may come from that.", "HSE06": 0.46, "HISS": 0.52, "r²SCAN": 0.29, "r²SCAN+rVV10": 0.26, "RPBE": 0.16}], "agreement": {"margin": 0.05, "all methods": {"on_each_member's_sign": {"agree": 2, "disagree": 0}, "on_each_pair's_order": {"agree": 1, "disagree": 0}}, "HISS against HSE06": {"on_each_member's_sign": {"agree": 2, "disagree": 0}, "on_each_pair's_order": {"agree": 1, "disagree": 0}, "mean_difference": 0.14, "mean_absolute_difference_as_percent_of_the_mean_size": 8.4, "mean_absolute_difference_in_changes_between_members_as_percent_of_their_mean_size": 6.7}, "r²SCAN against HSE06": {"on_each_member's_sign": {"agree": 2, "disagree": 0}, "on_each_pair's_order": {"agree": 1, "disagree": 0}, "mean_difference": -0.045, "mean_absolute_difference_as_percent_of_the_mean_size": 7.5, "mean_absolute_difference_in_changes_between_members_as_percent_of_their_mean_size": 10.4}}}, {"quantity": "the reverse barrier, in eV", "methods_and_checks": [{"for": ["H that leaves"], "about": "Plane-wave PAW DFT, with waves that fade out about a cutoff of 510 eV and end at 561, the one k-point (¼, ¼, ¼) and 0.01 eV of Gaussian smearing. A learned potential proposed each route, and r²SCAN and HSE06 each relaxed its ends and its elastic band, unless a member's note says otherwise. The other hybrids are single points on HSE06's path, and the other functionals on r²SCAN's. Each member has its own lowest route, so the partner atoms can differ, as well as what the series changes. A route has a start and an end. Each is this route's own local minimum, with the reactants or the products side by side, and their lowest form can lie well under it. Against 10 measured activation energies of H₂'s reaction with dangling bonds and of the H's loss, with zero-point terms, HSE06 was 0.35 eV off on average (16% of their size). That missed our marks, but beat predicting no change between like cases. The others' mean misses were: HISS 0.36 eV (17%), r²SCAN 0.39 eV (18%). At the Si and Ge of a channel, its barriers counted from H₂ in the gas were on average 0.33 eV too low (21%), and its energies to free an H atom 0.48 eV too high (18%). Some of the measured barriers count from H₂ dissolved in the oxide, which could move that first error by 0.1 eV (6%) either way. Those are all in Si, SiGe, SiC or SiO₂, and no other material's, passivant's or step's energy was checked."}, {"for": ["H₂"], "about": "Plane-wave PAW DFT, with waves that fade out about a cutoff of 510 eV and end at 561, the one k-point (¼, ¼, ¼) and 0.01 eV of Gaussian smearing. A learned potential proposed each route, and r²SCAN and HSE06 each relaxed its ends and its elastic band, unless a member's note says otherwise. The other hybrids are single points on HSE06's path, and the other functionals on r²SCAN's. Each member has its own lowest route, so the partner atoms can differ, as well as what the series changes. A route has a start and an end. Each is this route's own local minimum, with the reactants or the products side by side, and their lowest form can lie well under it. A site alone was relaxed once from the clean stack's structure, with no search for lower forms. Against 10 measured activation energies of H₂'s reaction with dangling bonds and of the H's loss, with zero-point terms, HSE06 was 0.35 eV off on average (16% of their size). That missed our marks, but beat predicting no change between like cases. The others' mean misses were: HISS 0.36 eV (17%), r²SCAN 0.39 eV (18%). At the Si and Ge of a channel, its barriers counted from H₂ in the gas were on average 0.33 eV too low (21%), and its energies to free an H atom 0.48 eV too high (18%). Some of the measured barriers count from H₂ dissolved in the oxide, which could move that first error by 0.1 eV (6%) either way. Those are all in Si, SiGe, SiC or SiO₂, and no other material's, passivant's or step's energy was checked."}], "members": [{"member": "H that leaves", "note": "The step is H in the O vacancy → the vacancy + H on a nearby anion, in a cell of charge +1. In r²SCAN the program warned that an end may lie above its minimum, which would make the barrier from it too low. The two paths differ in whether Hf174–O263 and Hf239–O286 change, so some of the functionals' spread may come from that.", "HSE06": 0.71, "HISS": 0.8, "r²SCAN": 0.61}, {"member": "H₂", "note": "The step is the O vacancy + H₂ → 2 H on its cations. In HSE06 O273 has left its own site at the start, and lies 0.8 Å from the vacancy's. So the vacancy has moved, and the energies that use the start include that move. The two paths differ in whether Hf174–O263 changes, so some of the functionals' spread may come from that.", "HSE06": 3.0, "HISS": 3.2, "r²SCAN": 2.87, "r²SCAN+rVV10": 2.83, "RPBE": 2.68}], "agreement": {"margin": 0.05, "all methods": {"on_each_member's_sign": {"agree": 2, "disagree": 0}, "on_each_pair's_order": {"agree": 1, "disagree": 0}}, "HISS against HSE06": {"on_each_member's_sign": {"agree": 2, "disagree": 0}, "on_each_pair's_order": {"agree": 1, "disagree": 0}, "mean_difference": 0.145, "mean_absolute_difference_as_percent_of_the_mean_size": 7.8, "mean_absolute_difference_in_changes_between_members_as_percent_of_their_mean_size": 4.8}, "r²SCAN against HSE06": {"on_each_member's_sign": {"agree": 2, "disagree": 0}, "on_each_pair's_order": {"agree": 1, "disagree": 0}, "mean_difference": -0.115, "mean_absolute_difference_as_percent_of_the_mean_size": 6.2, "mean_absolute_difference_in_changes_between_members_as_percent_of_their_mean_size": 1.3}}}, {"quantity": "the reaction energy, in eV", "methods_and_checks": [{"for": ["H that leaves"], "about": "Plane-wave PAW DFT, with waves that fade out about a cutoff of 510 eV and end at 561, the one k-point (¼, ¼, ¼) and 0.01 eV of Gaussian smearing. A learned potential proposed each route, and r²SCAN and HSE06 each relaxed its ends and its elastic band, unless a member's note says otherwise. The other hybrids are single points on HSE06's path, and the other functionals on r²SCAN's. Each member has its own lowest route, so the partner atoms can differ, as well as what the series changes. A route has a start and an end. Each is this route's own local minimum, with the reactants or the products side by side, and their lowest form can lie well under it. Against 10 measured activation energies of H₂'s reaction with dangling bonds and of the H's loss, with zero-point terms, HSE06 was 0.35 eV off on average (16% of their size). That missed our marks, but beat predicting no change between like cases. The others' mean misses were: HISS 0.36 eV (17%), r²SCAN 0.39 eV (18%). At the Si and Ge of a channel, its barriers counted from H₂ in the gas were on average 0.33 eV too low (21%), and its energies to free an H atom 0.48 eV too high (18%). Some of the measured barriers count from H₂ dissolved in the oxide, which could move that first error by 0.1 eV (6%) either way. Those are all in Si, SiGe, SiC or SiO₂, and no other material's, passivant's or step's energy was checked."}, {"for": ["H₂"], "about": "Plane-wave PAW DFT, with waves that fade out about a cutoff of 510 eV and end at 561, the one k-point (¼, ¼, ¼) and 0.01 eV of Gaussian smearing. A learned potential proposed each route, and r²SCAN and HSE06 each relaxed its ends and its elastic band, unless a member's note says otherwise. The other hybrids are single points on HSE06's path, and the other functionals on r²SCAN's. Each member has its own lowest route, so the partner atoms can differ, as well as what the series changes. A route has a start and an end. Each is this route's own local minimum, with the reactants or the products side by side, and their lowest form can lie well under it. A site alone was relaxed once from the clean stack's structure, with no search for lower forms. Against 10 measured activation energies of H₂'s reaction with dangling bonds and of the H's loss, with zero-point terms, HSE06 was 0.35 eV off on average (16% of their size). That missed our marks, but beat predicting no change between like cases. The others' mean misses were: HISS 0.36 eV (17%), r²SCAN 0.39 eV (18%). At the Si and Ge of a channel, its barriers counted from H₂ in the gas were on average 0.33 eV too low (21%), and its energies to free an H atom 0.48 eV too high (18%). Some of the measured barriers count from H₂ dissolved in the oxide, which could move that first error by 0.1 eV (6%) either way. Those are all in Si, SiGe, SiC or SiO₂, and no other material's, passivant's or step's energy was checked."}], "members": [{"member": "H that leaves", "note": "The step is H in the O vacancy → the vacancy + H on a nearby anion, in a cell of charge +1. In r²SCAN the program warned that an end may lie above its minimum, which would make the barrier from it too low. The two paths differ in whether Hf174–O263 and Hf239–O286 change, so some of the functionals' spread may come from that.", "HSE06": 2.14, "HISS": 2.28, "r²SCAN": 2.34}, {"member": "H₂", "note": "The step is the O vacancy + H₂ → 2 H on its cations. In HSE06 O273 has left its own site at the start, and lies 0.8 Å from the vacancy's. So the vacancy has moved, and the energies that use the start include that move. The two paths differ in whether Hf174–O263 changes, so some of the functionals' spread may come from that.", "HSE06": -2.53, "HISS": -2.68, "r²SCAN": -2.57, "r²SCAN+rVV10": -2.57, "RPBE": -2.52}], "agreement": {"margin": 0.05, "all methods": {"on_each_member's_sign": {"agree": 2, "disagree": 0}, "on_each_pair's_order": {"agree": 1, "disagree": 0}}, "HISS against HSE06": {"on_each_member's_sign": {"agree": 2, "disagree": 0}, "on_each_pair's_order": {"agree": 1, "disagree": 0}, "mean_difference": -0.005, "mean_absolute_difference_as_percent_of_the_mean_size": 6.2, "mean_absolute_difference_in_changes_between_members_as_percent_of_their_mean_size": 6.2}, "r²SCAN against HSE06": {"on_each_member's_sign": {"agree": 2, "disagree": 0}, "on_each_pair's_order": {"agree": 1, "disagree": 0}, "mean_difference": 0.08, "mean_absolute_difference_as_percent_of_the_mean_size": 5.1, "mean_absolute_difference_in_changes_between_members_as_percent_of_their_mean_size": 5.1}}}]}